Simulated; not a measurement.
{"formula": "Bi2GeO5", "space_group": "Cmc2_1", "property": "point defect", "of": {"defect": "Bi vacancy"}, "method": {"name": "HSE06 supercell at one k-point, with the atoms relaxed from where r²SCAN left them after a search in PBEsol, and corrected for its size, with r²SCAN's changes of energy in a larger supercell of 144 atoms", "program": "VASP 6.6.1, with our DFT code for the band gap and the permittivities, and pydefect 0.10.1 for the correction", "known_error": "This sort of defect wasn't checked systematically, but donors' levels deeper than 0.1 eV were 0.3 eV from measured ones on average, and anion vacancies' 0.5 eV; those tests had no larger supercell and no relaxation in the hybrid."}, "notes": ["Charges from +3 to −3 were calculated, in a supercell of 64 atoms whose images lie 9.9 Å apart. There, at one mean-value k-point, away from Γ, VASP relaxed 67 defect structures with PBEsol, and then, with r²SCAN, the best at each charge that the defect held. A relaxation stops, often at its first step in the second functional, once it is predicted to gain under 4 meV more in the first or 8 meV in the second, and that gain is counted. One that runs out of steps may have up to 50 meV left. The size correction (after Kumagai and Oba) uses a static permittivity of 21 to 41 by axis.", "Each charge's spin was chosen at a k-point that splits degenerate levels, and in PBEsol unless another came close there, so a higher one may be the true one. Only the nearest neighbours are listed, so longer bonds may be left out.", "The remaining notes are on the crystal's structure and ground state.", "With spin–orbit coupling a gap in r²SCAN is usually too narrow, so it needn't be nearer the real one than the gap without."], "caution": "Some of these results are doubtful; see the notes after them.", "values": {"host_band_gap_eV": 3.79, "stable_charges": [3, 2, 1, -3], "further_charges_may_be_stable": true, "transition_levels": [{"charges": "+3/+2", "above_valence_band_eV": 0.5, "below_conduction_band_eV": 3.29}, {"charges": "+2/+1", "above_valence_band_eV": 0.77, "below_conduction_band_eV": 3.02}, {"charges": "+1/-3", "above_valence_band_eV": 1.33, "below_conduction_band_eV": 2.46}]}, "structure": {"cell": {"a": 15.722, "b": 5.519, "c": 5.401}, "sites": [["Bi", "8b", 0.1684, 0.2193, 0], ["Ge", "4a", 0, 0.3138, 0.4578], ["O", "4a", 0, 0.4163, 0.7719], ["O", "8b", 0.0959, 0.1682, 0.4065], ["O", "8b", 0.2481, 0.0146, 0.7236]], "relaxed_in": "r²SCAN", "starting_structure": "a calculated one from the Materials Project"}, "ground_state": {"method": "r²SCAN", "program": "our DFT code", "energy_above_hull_meV_per_atom": 9, "magnetic_order": "none"}, "notes_on_the_results": {"notes": ["VASP then relaxed the perfect cell and eight of the defect's structures in HSE06, on the same lattice. The perfect cell's atoms moved by up to 0.02 Å, which gained 0.08 eV, and the defect's structures were given the same moves beforehand. The valence-band top is the perfect cell's highest level, moved by r²SCAN's step from its k-point to the true top. The gap of 3.79 eV is HSE06's by our DFT code on r²SCAN's structure, plus the 0.03 eV by which relaxing widened it at the cell's k-point. These values leave out spin–orbit coupling, which narrows the ground state's gap by 0.27 eV.", "With r²SCAN, VASP also relaxed the states that are stable or nearly so in a larger supercell, of 144 atoms whose images lie 12.6 Å apart, and corrected them likewise. That changed their energies by +0.41 eV at +3, +0.34 eV at +2, +0.03 eV at +1, +0.02 eV at 0, −0.02 eV at −1, +0.09 eV at −2 and +0.14 eV at −3. HSE06 wasn't run in that cell, and its energies at those charges are given the same changes. A still larger cell might move a level by up to as much again, either way.", "As the Fermi level rises through the gap, the defect's charge goes from +3 to +2, then +1, then −3. (+3/+2) lies 0.50 eV above the valence-band top and 3.29 eV below the conduction-band bottom. (+2/+1) lies 0.77 eV above the valence-band top and 3.02 eV below the conduction-band bottom. (+1/−3) lies 1.33 eV above the valence-band top and 2.46 eV below the conduction-band bottom. It takes more than one electron at once (negative U), and there the charge 0 lies 0.07 eV higher, −1 lies 0.33 eV higher and −2 lies 0.55 eV higher.", "Counting from the valence-band top, the study from r²SCAN's energies, in HSE06's gap of 3.76 eV on r²SCAN's structure, has (+3/+2) at 0.38 eV; (+2/+1) at 0.75 eV; (+1/−3) at 1.24 eV.", "At a charge of −3, its 6 nearest O (at first 2.15 to 2.59 Å away) move by 0.1 to 0.4 Å outwards. At a charge of +1, with two unpaired electrons and 96% of the atoms' spin on two O, one O atom nearby moves 1.2 Å towards the site, and then has 1 O at 1.21 Å, while one other O atom moves 1.2 Å towards the site. At a charge of +2, with one unpaired electron and 76% of the atoms' spin on two O, one O atom nearby moves 2.3 Å, into the empty site, and then has 2 O at 1.31 to 1.35 Å. At a charge of +3, with two unpaired electrons and 94% of the atoms' spin on two O, one O atom nearby moves 1.3 Å, and then has 1 O at 1.44 Å, while 2 other O atoms move 0.8 to 1.2 Å towards the site, and 4 atoms have between them formed 2 O–O bonds of 1.21 to 1.44 Å.", "At a charge of −1 it can rearrange, but the best such structure that was found misses being stable by 0.33 eV where it comes nearest: one O atom nearby moves 1.1 Å, and then has 1 O at 1.45 Å.", "The defect's own relaxation in HSE06 gained 0.18 eV at +3, 0.10 eV at +2, 0.08 eV at +1, 0.06 eV at 0, 0.06 eV at −1, 0.05 eV at −2 and 0.03 eV at −3.", "The following capture's numbers are only for information, and aren't settled, since one of its two states isn't counted as stable. At a charge of +1 the defect can capture an electron from the conduction-band bottom, which frees 2.39 eV. The atoms then move, by 9.9 amu^½ Å in mass-weighted distance, and give 2.00 eV to phonons, so the emission peaks at 0.39 eV. Of that relaxation, 0.35 eV is the correction for the cell's size, mostly for the ions' polarisation beyond it. The motion and its forces are only those within the cell. By the forces that set off that motion, the phonons' mean energy is 82 meV, and so the Huang–Rhys factor is 24. That makes the band 0.95 eV wide at half its height in the cold, and 1.00 eV at 300 K. The two states' parabolas cross 0.02 eV up, which is the classical barrier to capture without light. Any error in HSE06's gap passes into these energies. This capture is at the level (+1/0), 1.40 eV above the valence-band top and 2.39 eV below the conduction-band bottom. That isn't among the levels above, since the state at a charge of 0 misses being stable by 0.07 eV where it comes nearest. In that state, with one unpaired electron and 90% of the atoms' spin on two O, one O atom nearby moves 1.4 Å, and then has 1 O at 1.31 Å.", "At a charge of +3 and −1 at least one starting structure didn't settle, or rearranged the whole cell, and is left out. At a charge of −1 or above, the vacancy's holes can bond the anions around it in many ways. So further starting structures brought those anions together, or moved one towards the empty site. The most promising new structures, if any, were also relaxed in r²SCAN, and count where it finds them clearly lower. A still lower one isn't ruled out.", "The study in r²SCAN has these doubts, which the hybrid hasn't tested. With the Fermi level at the valence-band top, Ge on Bi's site and a distant vacancy of Ge together cost 2.1 eV less, so there this vacancy may turn into such a pair.", "In the study in r²SCAN, the last hole at a charge of +3 is bound hardly more deeply, if at all, than one that traps itself in the perfect crystal, which gains 0.38 eV with its self-interaction avoided. So it may belong or pass to the host, and that charge may not be stable. In such a compound of Bi, HSE06's gap may be too wide as well as too narrow, and the levels' depths err with it.", "The remaining notes are on the crystal's structure and ground state.", "Learned potentials relaxed some other structures of this formula and put them higher, and DFT didn't calculate them, so one may still be lower.", "Without spin–orbit coupling, a wide gap in r²SCAN of an oxide of Bi is typically within about 10% of the measured edge of absorption."]}, "run_times": {"this_property": ["Our DFT code, r²SCAN single point (16 atoms, 36 k-points): 23 s on 4 vCPUs (Intel Xeon).", "Our DFT code, HSE06 single point with band energies (16 atoms, 24 k-points, bands at 2 k-points): 41 s on 16 vCPUs (AMD EPYC).", "Our DFT code, r²SCAN single point with band energies (16 atoms, 100 k-points, bands at 4 k-points): 21 s on 4 vCPUs (AMD EPYC).", "Our DFT code, r²SCAN DFPT Γ-point phonons, permittivity and Born charges with their ground state (16 atoms, 36 k-points, further k-points of its own for the field's response): 37 s on 16 vCPUs (AMD EPYC).", "Our DFT code, r²SCAN DFPT Γ-point phonons with their ground state (16 atoms, 200 k-points): 93 s on 16 vCPUs (AMD EPYC).", "pydefect, finite-size charge corrections, 97 runs: 1 to 6 s each on 4 vCPUs, summing to 3.7 min.", "Its runs, timed or not, include those on the perfect crystal, and the semilocal search for the defect's structures."]}}